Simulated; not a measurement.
{"formula": "Sr3Fe2IrO9", "space_group": "P-3m1", "property": "Mössbauer parameters", "of": {"nucleus": "193Ir"}, "method": {"name": "r²SCAN", "program": "dft", "known_error": "These runs use the DFT code's usual PAW data, as the ground state did."}, "notes": ["The hyperfine field rests on the calculated magnetic order, leaves out its orbital and dipolar parts, which can be as large, and isn't given as a value. It has hardly been tested at this nucleus, and may be several times off.", "Spin–orbit coupling is left out, which can move the gradients at and beside Ir. In our tests it moved some heavy elements' by next to nothing, and Bi's in Bi₂Se₃ by over half.", "The gradients are those of the magnetic state, whose order, uneven filling of the orbitals or slight distortion can give a site a gradient or an asymmetry that the structure's symmetry forbids.", "The gradient at Ir depends on how its open d shell is filled, which spin–orbit coupling, left out here, can change. In our tests on four salts of Fe with nearly degenerate d orbitals, the splittings were mostly 1.6 to 3 times too large.", "The remaining notes are on the crystal's structure and ground state.", "The magnetic orders were compared without spin–orbit coupling, which is strong on Ir, and can change which is lowest.", "r²SCAN+U can choose the wrong magnetic order, or give one to a crystal that really has none."], "caution": "The crystal's structure or ground state is in some doubt; see the notes after the results.", "values": {"sites": {"Ir": {"isomer_shift_mm_per_s": 0.78, "quadrupole_splitting_mm_per_s": 0.13, "Vzz_1e21_V_per_m2": 0.82, "asymmetry": 0, "Vzz_axis": "along c", "contact_hyperfine_field_T": null}}}, "structure": {"cell": {"a": 5.574, "c": 6.841}, "sites": [["Sr", "1a", 0, 0, 0], ["Sr", "2d", "1/3", "2/3", 0.3279], ["Fe", "2d", "1/3", "2/3", 0.8506], ["Ir", "1b", 0, 0, 0.5], ["O", "3e", 0.5, 0, 0], ["O", "6i", 0.1634, 0.8366, 0.6612]], "relaxed_in": "r²SCAN+U (U = 2.5 eV on Fe)", "starting_structure": "a calculated one from the Alexandria database"}, "ground_state": {"method": "r²SCAN+U", "program": "dft", "energy_above_hull_meV_per_atom": 0, "magnetic_order": "antiferromagnetic"}, "notes_on_the_results": {"notes": ["The parameters are for atoms at rest. Velocities are for the γ ray of 73 keV. They are calculated without the U, on the structure and in the magnetic order that r²SCAN+U gave. The splitting has the sign of eQVzz, for the ground level's tabulated quadrupole moment Q of +751 mb (Stone, IAEA, INDC(NDS)-0833, 2021).", "At Ir the calculation gives a contact hyperfine field of size 50.9 T.", "By Löwdin's projections in the DFT code, Ir's d orbitals hold 6.56 electrons, and dxy + dx²−y² − (dxz + dyz)/2 − dz² is −0.01, with z along the axis of Vzz. These counts move charge from anions to cations, so they compare only between sites with like neighbours, and to about 0.03 electron. A positive imbalance makes Vzz more positive, but uneven p orbitals, which aren't counted, often outweigh it.", "The isomer shift is against Ir metal, from the density at the nucleus by a straight line that is fitted to the measured shifts of 7 sites. So few sites make the known error itself unsure, and five of them are complex ions, which we calculated in salts of our own choice.", "The remaining notes are on the crystal's structure and ground state.", "The crystal has moments on Ir, which has no U, and in our tests on such compounds the gap in r²SCAN+U was typically a third of HSE06's."]}, "run_times": {"this_property": ["r²SCAN single point with electric field gradients (30 atoms, 144 k-points, spin-polarised): 57 s on 4 vCPUs (Intel Xeon).", "r²SCAN single point (30 atoms, 36 k-points, spin-polarised): 19 s on 4 vCPUs (AMD EPYC).", "r²SCAN single point (30 atoms, 144 k-points, spin-polarised): 16 s on 16 vCPUs (AMD EPYC).", "r²SCAN single point (30 atoms, 144 k-points, spin-polarised): 28 s on 16 vCPUs (AMD EPYC).", "Together these used 17 vCPU-minutes."]}}